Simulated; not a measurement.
{"formula": "Fe3GaSn2", "space_group": "P6/mmm", "property": "Bader charges", "method": {"name": "r²SCAN, with Bader's analysis of the density", "program": "our DFT code", "known_error": "In our tests on over 100 crystals, our DFT code's and VASP's mean charges of an element differed by 0.01 e in the median, and by about 0.3 e at most, in perchlorates, where our DFT code's match a calculation with all the electrons."}, "notes": ["A Bader charge is not an oxidation state: in a salt it's usually smaller, and in an alloy it also counts how the atoms share the space.", "Our own script averages the atoms' charges, and gives any maximum of the density on a bond between two like atoms of a non-metal or metalloid to those atoms.", "Electrons between the atoms, as in an electride, count as an atom's unless the density has a maximum there.", "The values leave out spin–orbit coupling.", "The remaining notes are on the crystal's structure and ground state.", "r²SCAN puts the magnetic metals Cr, Fe and Co too low in energy beside many of their compounds, so one that has been made can seem unstable, most of all where that element is among its competing phases. r²SCAN puts grey tin, the reference for Sn, about 0.1 eV per atom too far below white tin, the metal (against the real difference in Mehl et al., arXiv:2010.07168). So a metal's formation energy can be about 0.1 eV too high for each Sn atom, as our fit to measured intermetallics also finds, with a wide scatter. That changes its energy above the hull only where elemental Sn is a competing phase.", "r²SCAN can give a metal moments that are too large, or that the real one lacks, and can choose the wrong order."], "structure": {"cell": {"a": 5.132, "c": 4.511}, "sites": [["Fe", "3f", 0.5, 0, 0], ["Ga", "1a", 0, 0, 0], ["Sn", "2d", "1/3", "2/3", 0.5]], "relaxed_in": "r²SCAN", "starting_structure": "a calculated one, made by putting other elements into a structure from the Materials Project or the Crystallography Open Database and relaxing it with the learned potential PET-OMat"}, "values": {"mean_charges_e": {"Fe": -0.01, "Ga": 0.03, "Sn": 0.01}, "mean_basin_volumes_Å3": {"Fe": 13.1, "Ga": 19.2, "Sn": 22.2}}, "ground_state": {"method": "r²SCAN", "program": "our DFT code", "energy_above_hull_meV_per_atom": 86, "magnetic_order": "antiferromagnetic"}, "run_times": {"this_property": ["Our DFT code, r²SCAN single point with Bader charges (12 atoms, 600 k-points, spin-polarised): 18 s on 16 vCPUs (AMD EPYC)."]}}